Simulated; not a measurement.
{"formula": "RbYO2", "space_group": "R-3m", "property": "surface energy and band edges", "of": {"face": "(1 0 -1 4)", "termination": "O, with RbY at 0.25 Å beneath it as cut"}, "method": {"name": "r²SCAN on a slab, with HSE06 for the band edges that are marked so", "program": "dft", "known_error": "In our tests on ten faces, ionisation energies were on average 0.4 eV off in HSE06 and 0.8 in r²SCAN, and up to 1.1 and 1.7 too low (MgO), and seven faces' affinities 0.3 and 0.4 eV off on average, and up to 0.9 and 1.2; the surface energy is untested."}, "notes": ["The band edges are the crystal's own, and leave out the face's states in the gap.", "The cut breaks 7.5 Rb–O (2.91 Å) and 7.5 Y–O (2.31 Å) bonds per nm², for the two new faces together.", "The slab is bare and stoichiometric. A learned potential (PET-OMat) chose its cut and starting positions, from which r²SCAN relaxed it, with its middle held. A reconstruction may have been missed.", "The remaining notes are on the crystal's structure and ground state.", "The gap in r²SCAN is typically 20 to 30% too narrow, by our tests."], "structure": {"cell": {"a": 3.482, "c": 19.517}, "sites": [["Rb", "3a", 0, 0, 0], ["Y", "3b", 0, 0, 0.5], ["O", "6c", 0, 0, 0.2253]], "relaxed_in": "r²SCAN", "starting_structure": "a calculated one from the Materials Project", "slab": {"atoms": 32, "thickness_A": 20.5, "surface_cell": {"a": 3.48, "b": 7.65, "gamma": 90.0}}}, "values": {"surface_energy_J_per_m2": 0.59, "ionisation_energy_eV": 3.99, "electron_affinity_eV": -0.16, "ionisation_energy_hse06_eV": 4.63, "electron_affinity_hse06_eV": -0.53, "filled_surface_states_above_valence_top_eV": 0.25, "tensile_surface_stress_averaged_over_directions_N_per_m": 1.1, "outer_atoms_move_out_from_slab_middle_A": {"O": -0.15}}, "ground_state": {"method": "r²SCAN", "program": "dft", "energy_above_hull_meV_per_atom": 0, "magnetic_order": "none"}, "notes_on_the_results": {"notes": ["The slab's lowest empty level lies 0.8 eV below the crystal's conduction band. It isn't counted as a state of the face, since it is bound by under 0.7 eV, if at all, and so probably spreads into the vacuum."]}, "run_times": {"this_property": ["The learned potential PET-OMat, first guess at the structure, which DFT may not use (4 atoms): 10 s on 4 vCPUs (Intel Xeon).", "The learned potential PET-OMat, screening and relaxations of candidate slabs, 3 runs (at most 128 atoms): from 24 s (1 face) to 81 s (13 faces) on 16 vCPUs, summing to 2.3 min.", "r²SCAN relaxation in a fixed cell (24 atoms, 15 k-points, cell with vacuum, 5 steps): 3 s on one H100 GPU.", "r²SCAN single point, 4 runs: from 3 s (4 atoms, 180 k-points) to 15 s (24 atoms, 18 k-points, cell with vacuum) on 4 vCPUs, summing to 32 s.", "r²SCAN relaxation in a fixed cell, 5 runs (cell with vacuum): from 7 s (24 atoms, 15 k-points, 4 steps) to 68 s (40 atoms, 9 k-points, 8 steps) on 16 vCPUs (Intel Xeon), summing to 2.6 min.", "r²SCAN single point, 3 runs (cell with vacuum): from 17 s (32 atoms, 18 k-points) to 24 s (56 atoms, 9 k-points) on 16 vCPUs (Intel Xeon), summing to 61 s.", "r²SCAN single point, 5 runs (cell with vacuum): from 18 s (16 atoms, 8 k-points) to 50 s (24 atoms, 24 k-points) on 4 vCPUs (Intel Xeon), summing to 3.0 min.", "r²SCAN single point with band energies, 3 runs (cell with vacuum): from 31 s (32 atoms, 18 k-points, bands at 28 k-points) to 45 s (56 atoms, 9 k-points, bands at 20 k-points) on 16 vCPUs (Intel Xeon), summing to 1.8 min.", "r²SCAN single point with band energies, 2 runs (4 atoms, bands at 1 k-point): 6 s (81 k-points) and 6 s (108 k-points) on 4 vCPUs (Intel Xeon).", "HSE06 single point with band energies (4 atoms, 81 k-points, bands at 2 k-points): 6 s on 16 vCPUs (AMD EPYC).", "HSE06 single point, 3 runs (cell with vacuum): from 19 s (16 atoms, 8 k-points) to 71 s (24 atoms, 8 k-points) on 16 vCPUs (Intel Xeon), summing to 2.4 min.", "Together these used 3.0 vCPU-hours and 3 s of an H100.", "These runs were for 3 cuts of its faces together."]}}